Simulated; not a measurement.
{"series": "W on In's site in InP, at each charge, as a scatterer of heat", "what_changes": "the charge", "about": "These values are gathered from the members' own records, and the series may have further members that aren't given here. A pair of members is compared in the methods that have both. The methods disagree on it if two put it in opposite orders, each by more than any stated margin, and it's otherwise too close to tell if one is within that margin. Signs are counted likewise. A percentage is null where the mean size is within the margin. Agreement between methods doesn't show that they're right.", "quantities": [{"quantity": "the thermal resistivity that 1e20 defects per cm³ add at 300 K, in m K/kW", "methods_and_checks": ["Each value is from VASP's force constants in that method, our T-matrix for one defect, and phono3py's Boltzmann equation, with our own sum over the three lowest branches. HSE06 and PBEsol take part of their force constants from r²SCAN, so the three aren't independent. Scattering by free carriers is left out, and for dopants that give them the measured added resistivity is typically four times r²SCAN's. For other impurities r²SCAN's is typically off by a factor of 1.6, either way. Both missed our pass mark of 1.5. Defects nearly always lower the conductivity, so the tally of signs says little here."], "members": [{"member": "a charge of +1", "r²SCAN": 12.6, "HSE06": 11.5, "PBEsol": 16.4}, {"member": "a charge of 0", "r²SCAN": 15.9, "HSE06": 14.6}], "agreement": {"all methods": {"on_each_member's_sign": {"agree": 2, "disagree": 0}, "on_each_pair's_order": {"agree": 1, "disagree": 0}}, "HSE06 against r²SCAN": {"on_each_member's_sign": {"agree": 2, "disagree": 0}, "on_each_pair's_order": {"agree": 1, "disagree": 0}, "mean_difference": -1.2, "mean_absolute_difference_as_percent_of_the_mean_size": 8.4, "mean_absolute_difference_in_changes_between_members_as_percent_of_their_mean_size": 6.1}}}, {"quantity": "the fall in the conductivity, as a mean over directions, at 300 K with 1e20 defects per cm³, in per cent", "methods_and_checks": ["Each value is from VASP's force constants in that method, our T-matrix for one defect, and phono3py's Boltzmann equation, with our own sum over the three lowest branches. HSE06 and PBEsol take part of their force constants from r²SCAN, so the three aren't independent. Scattering by free carriers is left out, and for dopants that give them the measured added resistivity is typically four times r²SCAN's. For other impurities r²SCAN's is typically off by a factor of 1.6, either way. Both missed our pass mark of 1.5. Defects nearly always lower the conductivity, so the tally of signs says little here."], "members": [{"member": "a charge of +1", "r²SCAN": 44.4, "HSE06": 44.6, "PBEsol": 46.2}, {"member": "a charge of 0", "r²SCAN": 50.2, "HSE06": 50.7}], "agreement": {"margin": 1.0, "all methods": {"on_each_member's_sign": {"agree": 2, "disagree": 0}, "on_each_pair's_order": {"agree": 1, "disagree": 0}}, "HSE06 against r²SCAN": {"on_each_member's_sign": {"agree": 2, "disagree": 0}, "on_each_pair's_order": {"agree": 1, "disagree": 0}, "mean_difference": 0.35, "mean_absolute_difference_as_percent_of_the_mean_size": 0.7, "mean_absolute_difference_in_changes_between_members_as_percent_of_their_mean_size": 5.2}}}, {"quantity": "the guest's mean stiffness against being moved alone, as a change in per cent from that of the atom that it replaces", "methods_and_checks": ["Each value is from VASP's force constants in that method, our T-matrix for one defect, and phono3py's Boltzmann equation, with our own sum over the three lowest branches. HSE06 and PBEsol take part of their force constants from r²SCAN, so the three aren't independent. Scattering by free carriers is left out, and for dopants that give them the measured added resistivity is typically four times r²SCAN's. For other impurities r²SCAN's is typically off by a factor of 1.6, either way. Both missed our pass mark of 1.5."], "members": [{"member": "a charge of +1", "r²SCAN": 97.0, "HSE06": 92.0, "PBEsol": 113.0}, {"member": "a charge of 0", "r²SCAN": 107.0, "HSE06": 104.0}], "agreement": {"margin": 2.0, "all methods": {"on_each_member's_sign": {"agree": 2, "disagree": 0}, "on_each_pair's_order": {"agree": 1, "disagree": 0}}, "HSE06 against r²SCAN": {"on_each_member's_sign": {"agree": 2, "disagree": 0}, "on_each_pair's_order": {"agree": 1, "disagree": 0}, "mean_difference": -4.0, "mean_absolute_difference_as_percent_of_the_mean_size": 3.9, "mean_absolute_difference_in_changes_between_members_as_percent_of_their_mean_size": 20.0}}}]}